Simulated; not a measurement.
{"subject": "Diffusion of Mo in place of Rh, with one Rh vacancy, along the Σ3 (112)[1-10] symmetric tilt boundary of RhAl (CsCl type)", "series": ["Vacancies, alone or with a guest, diffusing along the Σ3 (112)[1-10] symmetric tilt boundary of RhAl (CsCl type), in which the moving element changes", "Diffusion of Mo in place of Rh, with one Rh vacancy, along grain boundaries of RhAl (CsCl type), in which the boundary changes"], "method": "Plane-wave PAW r²SCAN, at a cutoff of 450 eV, with no spin–orbit coupling, zero-point energy, tunnelling or entropy. The periodic cell has 192 sites and one defect, 9.9 Å from its images. Its size is fixed, as are the atoms at its second boundary, 14.8 Å away. The perfect crystal's cell has 128 sites, and meshes that are about as dense. The perfect crystal's lowest form was also relaxed in r²SCAN in a cell of 432 sites. That changes its lowest energy by -0.22 eV in r²SCAN, and the segregation energies count from there. PBEsol and RPBE take r²SCAN's change. The perfect crystal's barriers are still the smaller cell's. A learned potential proposed the defect's forms and the hops between them, some of several atoms at once, within about 4.5 Å of the boundary. An optimiser of ours then relaxed on r²SCAN's forces the forms that might be lowest, and the forms and saddles of the lowest routes, aiming at 0.03 eV/Å, on 4 k-points and with a Gaussian smearing of 0.25 eV. Those runs had no spin. It passed by those of the host's hops that the potential, corrected by the case's DFT results, put about 0.3 eV or more under their route's top. Hops in which atoms pass from site to site in a ring round the cell, or that take an antisite about half its width from the rest of the defect, were left out. Each relaxed hop was traced from end to end, in steps that move no atom by more than about 1 Å, so a short one may have no points but its ends and its top. No frequencies were calculated. Each energy is a single point on 22 k-points, with a search for lower electronic states, extrapolated from a smearing of 0.15 eV. There the program solves a few k-points and interpolates to the rest, and the search's trials take a coarser mesh. The other methods are such single points on r²SCAN's deciding structures, on 22 k-points, scaled to their own volume of RhAl: PBEsol (360 eV, lengths × 0.9977) and RPBE (360 eV, lengths × 1.0142). Lengths, charges and moments are r²SCAN's. A route is a chain of hops that carries Mo on without end, at least partly along the named direction, and its migration barrier is its highest point over that defect's lowest form. A guest and its vacancy or extra atom travel together, within about half the cell's width, so routes on which they part are left out. Of the host's atoms only Rh was sent from site to site, so forms and routes with antisites weren't sought, though any that turned up count. They could raise or lower the barrier. Each migration barrier counts from the lowest state in its own cell, so where the boundary binds the mover it can have a higher one than the crystal and still carry more.", "known_errors": "In random cases without a gap, a second search, twice as hard and on another potential, changed the easiest direction's value by 0.03 eV on average (2% of the mean value), and by over 0.1 eV in 4 of 32, and the other direction's by 0.02 eV on average (1% of the mean value), and by over 0.1 eV in 3 of 32. In tests, mostly of metals' grain boundaries, a new search in a cell of about twice the area changed the easiest direction's value by 0.15 eV on average (8% of the mean value), and by over 0.1 eV in 7 of 12, and the other direction's by 0.13 eV on average (6% of the mean value), and by over 0.1 eV in 3 of 11. One ordered boundary or interface at 0 K isn't a real one, which is more disordered and has many routes. ", "lab_check": "Too few measurements could be compared to pass or fail our migration barriers in conducting compounds. The mean error of r²SCAN was 1.56 eV for 3 loosely measured activation energies of guests in films of TiN (205% of their size, with all of ours too high). Such measurements disagree widely, and a film may have open gaps between its grains.", "clean_boundary": {"method": "r²SCAN", "crystal": "CsCl type", "sigma": 3, "disorientation_deg": 60.0, "energy_J_m2": 0.646, "excess_volume_A": 0.18, "work_of_separation_J_m2": 3.93, "roomiest_hole_radius_A": 1.9, "roomiest_hole_radius_in_the_bulk_A": 1.67, "repeat_in_coincidence_cells": 1, "found_by": "A search of 1,212 trials on interatomic potentials, ranked by the learned PET-MAD, varied the grains' slide, the boundary's number of atoms and its repeat, at the crystal's composition. r²SCAN relaxed the lowest candidates, and this is the lowest of those that ended soundly, or the simplest that ties with it."}, "in_the_perfect_crystal": [{"defect": "Mo in place of Rh, with one Rh vacancy", "searched": {"PET-MAD": {"starts": 20, "forms": 4, "paths": 9}, "r²SCAN": {"forms": 3, "paths": 2}}, "forms": [{"form": "A", "Mo": {"neighbours_A": {"Al": [2.57, 2.57, 2.57, 2.57, 2.58, 2.58, 2.58, 2.58], "Rh": [3.01, 3.02, 3.03, 3.03, 3.05, 3.05]}, "next_atom_beyond_those_A": 4.21, "Voronoi_volume_A3": 13.4, "from_the_nearest_Rh_site_A": 0.03, "Bader_charge_e": -2.08}, "emptiest_Rh_site_before_it_was_emptied": {"neighbours_A": {"Al": [2.58, 2.58, 2.58, 2.58, 2.58, 2.58, 2.58, 2.58], "Rh": [2.98, 2.98, 2.98, 2.98, 2.98, 2.98]}, "next_atom_beyond_those_A": 4.21, "Voronoi_volume_A3": 13.2}, "nearest_atom_to_that_site_now_A": 2.47, "Mo_to_that_A": 4.18, "over_the_lowest_form_eV": {"r²SCAN": 0.0}}, {"form": "B", "Mo": {"neighbours_A": {"Al": [2.57, 2.57, 2.57, 2.57, 2.57, 2.57, 2.58, 2.64], "Rh": [3.02, 3.02, 3.03, 3.05, 3.05, 3.05]}, "next_atom_beyond_those_A": 4.21, "Voronoi_volume_A3": 13.4, "from_the_nearest_Rh_site_A": 0.02, "Bader_charge_e": -2.13}, "emptiest_Rh_site_before_it_was_emptied": {"neighbours_A": {"Al": [2.58, 2.58, 2.58, 2.58, 2.58, 2.58, 2.58, 2.58], "Rh": [2.98, 2.98, 2.98, 2.98, 2.98, 2.98]}, "next_atom_beyond_those_A": 4.21, "Voronoi_volume_A3": 13.2}, "nearest_atom_to_that_site_now_A": 2.47, "Mo_to_that_A": 5.14, "over_the_lowest_form_eV": {"r²SCAN": 0.07}}, {"form": "C", "Mo": {"neighbours_A": {"Al": [2.55, 2.55, 2.55, 2.55, 2.56, 2.57, 2.57, 2.57], "Rh": [3.0, 3.02, 3.02, 3.02, 3.02]}, "next_atom_beyond_those_A": 4.21, "Voronoi_volume_A3": 13.3, "from_the_nearest_Rh_site_A": 0.02, "Bader_charge_e": -2.68}, "emptiest_Rh_site_before_it_was_emptied": {"neighbours_A": {"Al": [2.58, 2.58, 2.58, 2.58, 2.58, 2.58, 2.58, 2.58], "Rh": [2.98, 2.98, 2.98, 2.98, 2.98, 2.98]}, "next_atom_beyond_those_A": 4.21, "Voronoi_volume_A3": 13.2}, "nearest_atom_to_that_site_now_A": 2.47, "Mo_to_that_A": 3.0, "over_the_lowest_form_eV": {"r²SCAN": 0.55}}], "main_hops": [{"hop": 1, "between_forms": ["A", "C"], "atoms_that_move_A": [["Rh", 3.04]], "Rh_at_the_top": {"neighbours_A": {"Al": [2.32, 2.32, 2.34, 2.34]}, "next_atom_beyond_those_A": 3.28, "Voronoi_volume_A3": 17.0, "Bader_charge_e": -1.73}, "top_over_its_two_ends_eV": {"r²SCAN": [3.53, 2.98]}, "top_over_the_lowest_form_eV": {"r²SCAN": 3.53}}, {"hop": 2, "between_forms": ["C", "C"], "atoms_that_move_A": [["Mo", 3.01]], "Mo_at_the_top": {"neighbours_A": {"Al": [2.41, 2.41, 2.41, 2.41]}, "next_atom_beyond_those_A": 3.32, "Voronoi_volume_A3": 17.4, "Bader_charge_e": -1.09}, "top_over_its_two_ends_eV": {"r²SCAN": [2.98, 2.98]}, "top_over_the_lowest_form_eV": {"r²SCAN": 3.53}}], "lowest_route_in_any_direction": {"hops_in_a_repeat": 5, "repeat_A": 2.98, "highest_hop": 2, "migration_barrier_eV": {"r²SCAN": 3.53, "PBEsol": 3.49, "RPBE": 3.25}}}], "at_the_boundary": [{"defect": "Mo in place of Rh, with one Rh vacancy", "searched": {"PET-MAD": {"starts": 76, "forms": 58, "paths": 183}, "r²SCAN": {"forms": 19, "paths": 8, "further_tops_looked_at": 8}}, "forms": [{"form": "A", "Mo": {"height_A": 0.01, "neighbours_A": {"Al": [2.57, 2.63, 2.65, 2.65, 2.67, 2.68, 2.68, 2.68], "Rh": [2.99, 2.99, 3.0, 3.01, 3.08, 3.11]}, "next_atom_beyond_those_A": 4.21, "Voronoi_volume_A3": 14.3, "from_the_nearest_Rh_site_A": 0.05, "Bader_charge_e": -1.82}, "emptiest_Rh_site_before_it_was_emptied": {"height_A": 1.37, "neighbours_A": {"Al": [2.5, 2.53, 2.53, 2.56, 2.6, 2.66, 2.66], "Rh": [2.75, 2.95, 2.95, 2.97, 3.03, 3.03]}, "next_atom_beyond_those_A": 3.73, "Voronoi_volume_A3": 13.7}, "nearest_atom_to_that_site_now_A": 2.4, "Mo_to_that_A": 4.3, "over_the_lowest_form_eV": {"r²SCAN": 0.0}}, {"form": "B", "Mo": {"height_A": 0.0, "neighbours_A": {"Al": [2.57, 2.62, 2.62, 2.62, 2.64, 2.65, 2.67, 2.7], "Rh": [2.96, 2.97, 3.03, 3.08, 3.1]}, "next_atom_beyond_those_A": 4.2, "Voronoi_volume_A3": 14.4, "from_the_nearest_Rh_site_A": 0.08, "Bader_charge_e": -2.24}, "emptiest_Rh_site_before_it_was_emptied": {"height_A": 1.37, "neighbours_A": {"Al": [2.5, 2.53, 2.53, 2.56, 2.6, 2.66, 2.66], "Rh": [2.75, 2.95, 2.95, 2.97, 3.03, 3.03]}, "next_atom_beyond_those_A": 3.73, "Voronoi_volume_A3": 13.7}, "nearest_atom_to_that_site_now_A": 2.42, "Mo_to_that_A": 3.07, "over_the_lowest_form_eV": {"r²SCAN": 0.52}}, {"form": "C", "Mo": {"height_A": 1.22, "neighbours_A": {"Al": [2.6, 2.6, 2.61, 2.63, 2.63, 2.64, 2.67], "Rh": [2.61, 3.0, 3.0, 3.04, 3.08, 3.12]}, "next_atom_beyond_those_A": 3.53, "Voronoi_volume_A3": 14.2, "from_the_nearest_Rh_site_A": 0.17, "Bader_charge_e": -1.38, "moment_muB": 0.46}, "emptiest_Rh_site_before_it_was_emptied": {"height_A": 1.37, "neighbours_A": {"Al": [2.5, 2.53, 2.53, 2.56, 2.6, 2.66, 2.66], "Rh": [2.75, 2.95, 2.95, 2.97, 3.03, 3.03]}, "next_atom_beyond_those_A": 3.73, "Voronoi_volume_A3": 13.7}, "nearest_atom_to_that_site_now_A": 2.39, "Mo_to_that_A": 4.96, "over_the_lowest_form_eV": {"r²SCAN": 0.53}}, {"form": "D", "Mo": {"height_A": 0.04, "neighbours_A": {"Al": [2.56, 2.61, 2.63, 2.64, 2.68, 2.68, 2.68, 2.68], "Rh": [2.94, 2.95, 2.95, 2.96, 3.1]}, "next_atom_beyond_those_A": 4.13, "Voronoi_volume_A3": 14.2, "from_the_nearest_Rh_site_A": 0.13, "Bader_charge_e": -2.15}, "emptiest_Rh_site_before_it_was_emptied": {"height_A": 2.51, "neighbours_A": {"Al": [2.56, 2.56, 2.57, 2.57, 2.59, 2.59, 2.59, 2.65], "Rh": [2.95, 2.95, 2.98, 2.98, 3.0, 3.05]}, "next_atom_beyond_those_A": 4.19, "Voronoi_volume_A3": 13.3}, "nearest_atom_to_that_site_now_A": 2.42, "Mo_to_that_A": 3.16, "over_the_lowest_form_eV": {"r²SCAN": 0.57}}, {"form": "E", "Mo": {"height_A": 1.22, "neighbours_A": {"Rh": [2.6], "Al": [2.6, 2.6, 2.6, 2.62, 2.63, 2.64, 2.66]}, "next_atom_beyond_those_A": 3.0, "Voronoi_volume_A3": 14.2, "from_the_nearest_Rh_site_A": 0.18, "Bader_charge_e": -1.45}, "emptiest_Rh_site_before_it_was_emptied": {"height_A": 2.51, "neighbours_A": {"Al": [2.56, 2.56, 2.57, 2.57, 2.59, 2.59, 2.59, 2.65], "Rh": [2.95, 2.95, 2.98, 2.98, 3.0, 3.05]}, "next_atom_beyond_those_A": 4.19, "Voronoi_volume_A3": 13.3}, "nearest_atom_to_that_site_now_A": 2.42, "Mo_to_that_A": 4.59, "over_the_lowest_form_eV": {"r²SCAN": 0.74}}, {"form": "F", "Mo": {"height_A": 1.17, "neighbours_A": {"Rh": [2.55], "Al": [2.6, 2.61, 2.62, 2.63, 2.64, 2.66, 2.67]}, "next_atom_beyond_those_A": 3.03, "Voronoi_volume_A3": 14.6, "from_the_nearest_Rh_site_A": 0.21, "Bader_charge_e": -1.56}, "emptiest_Rh_site_before_it_was_emptied": {"height_A": 0.0, "neighbours_A": {"Al": [2.57, 2.59, 2.62, 2.62, 2.64, 2.64, 2.64, 2.64], "Rh": [3.03, 3.03, 3.03, 3.03, 3.05, 3.05]}, "next_atom_beyond_those_A": 4.21, "Voronoi_volume_A3": 14.0}, "nearest_atom_to_that_site_now_A": 2.52, "Mo_to_that_A": 2.95, "over_the_lowest_form_eV": {"r²SCAN": 1.42}}, {"form": "G", "Mo": {"height_A": 2.47, "neighbours_A": {"Al": [2.56, 2.56, 2.56, 2.6, 2.61, 2.61, 2.61, 2.61], "Rh": [3.01, 3.01, 3.05, 3.05, 3.07]}, "next_atom_beyond_those_A": 4.17, "Voronoi_volume_A3": 13.8, "from_the_nearest_Rh_site_A": 0.04, "Bader_charge_e": -2.27}, "emptiest_Rh_site_before_it_was_emptied": {"height_A": 0.0, "neighbours_A": {"Al": [2.57, 2.59, 2.62, 2.62, 2.64, 2.64, 2.64, 2.64], "Rh": [3.03, 3.03, 3.03, 3.03, 3.05, 3.05]}, "next_atom_beyond_those_A": 4.21, "Voronoi_volume_A3": 14.0}, "nearest_atom_to_that_site_now_A": 2.48, "Mo_to_that_A": 3.01, "over_the_lowest_form_eV": {"r²SCAN": 1.54}}], "main_hops": [{"hop": 1, "between_forms": ["F", "B"], "atoms_that_move_A": [["Mo", 2.99]], "Mo_at_the_top": {"height_A": 0.68, "neighbours_A": {"Al": [2.42, 2.45, 2.5, 2.75], "Rh": [2.55]}, "next_atom_beyond_those_A": 3.26, "Voronoi_volume_A3": 18.0, "Bader_charge_e": -0.99, "moment_muB": 1.08}, "top_over_its_two_ends_eV": {"r²SCAN": [2.02, 2.91]}, "top_over_the_lowest_form_eV": {"r²SCAN": 3.43}}, {"hop": 2, "between_forms": ["F", "C"], "atoms_that_move_A": [["Rh", 3.06]], "Rh_at_the_top": {"height_A": 0.77, "neighbours_A": {"Al": [2.29, 2.32, 2.46, 2.66], "Rh": [2.67]}, "next_atom_beyond_those_A": 3.21, "Voronoi_volume_A3": 17.4, "Bader_charge_e": -1.71}, "top_over_its_two_ends_eV": {"r²SCAN": [2.13, 3.01]}, "top_over_the_lowest_form_eV": {"r²SCAN": 3.55}}, {"hop": 3, "between_forms": ["E", "C"], "atoms_that_move_A": [["Rh", 3.01]], "Rh_at_the_top": {"height_A": 1.85, "neighbours_A": {"Al": [2.34, 2.35, 2.35, 2.35]}, "next_atom_beyond_those_A": 3.27, "Voronoi_volume_A3": 17.2, "Bader_charge_e": -1.69}, "top_over_its_two_ends_eV": {"r²SCAN": [2.87, 3.08]}, "top_over_the_lowest_form_eV": {"r²SCAN": 3.61}}, {"hop": 4, "between_forms": ["one that isn't listed", "one that isn't listed"], "atoms_that_move_A": [["Rh", 3.06]], "Rh_at_the_top": {"height_A": 1.22, "neighbours_A": {"Al": [2.35, 2.35, 2.36, 2.36]}, "next_atom_beyond_those_A": 3.21, "Voronoi_volume_A3": 17.3, "Bader_charge_e": -1.89}, "top_over_the_lowest_form_eV": {"r²SCAN": 4.08}}, {"hop": 5, "between_forms": ["G", "D"], "atoms_that_move_A": [["Mo", 3.12]], "Mo_at_the_top": {"height_A": 1.31, "neighbours_A": {"Al": [2.42, 2.44, 2.44, 2.48]}, "next_atom_beyond_those_A": 3.28, "Voronoi_volume_A3": 18.1, "Bader_charge_e": -1.23, "moment_muB": 1.13}, "top_over_its_two_ends_eV": {"r²SCAN": [2.59, 3.56]}, "top_over_the_lowest_form_eV": {"r²SCAN": 4.13}}], "lowest_route_along_[1-10]": {"hops_in_a_repeat": 10, "repeat_A": {"[1-10]": 4.21, "[11-1]": 0.0}, "highest_hop": 3, "migration_barrier_eV": {"r²SCAN": 3.61, "PBEsol": 3.55, "RPBE": 3.2}}, "lowest_route_along_[11-1]": {"hops_in_a_repeat": 13, "repeat_A": {"[1-10]": 0.0, "[11-1]": 5.16}, "highest_hop": 5, "migration_barrier_eV": {"r²SCAN": 4.13, "PBEsol": 4.09, "RPBE": 3.76}}}], "result": {"in the perfect crystal": {"migration_barrier_eV": {"r²SCAN": 3.53, "PBEsol": 3.49, "RPBE": 3.25}}, "along [1-10]": {"migration_barrier_eV": {"r²SCAN": 3.61, "PBEsol": 3.55, "RPBE": 3.2}}, "along [11-1]": {"migration_barrier_eV": {"r²SCAN": 4.13, "PBEsol": 4.09, "RPBE": 3.76}}, "segregation_energy_eV_negative_if_bound": {"r²SCAN": -0.3, "PBEsol": -0.25, "RPBE": -0.21}, "easiest_top_over_the_lowest_state_in_the_perfect_crystal_eV": {"r²SCAN": 3.31, "PBEsol": 3.3, "RPBE": 2.99}, "easiest_direction_less_the_perfect_crystal_eV": {"r²SCAN": 0.08, "PBEsol": 0.06, "RPBE": -0.06}, "agreement": "The methods disagree on the sign. In RPBE the migration barrier is lower along the boundary. In r²SCAN and PBEsol the migration barrier is higher along the boundary. They span 0.14 eV, or 175% of the largest.", "with_the_segregation_energy_counted": {"about": "That difference plus the segregation energy is the change in the activation energy of the flux that this defect carries, while it's dilute and in equilibrium with the perfect crystal. A strongly bound one soon fills its sites, and then gains less. Another defect may carry more.", "easiest_direction_less_the_perfect_crystal_eV": {"r²SCAN": -0.22, "PBEsol": -0.19, "RPBE": -0.27}, "agreement": "The methods agree on the sign. In r²SCAN, PBEsol and RPBE that flux has a lower activation energy along the boundary. They span 0.08 eV, or 30% of the largest."}, "log10_rates": {"about": "The common logarithm of (kT/h) exp(−E/kT), per second, with that migration barrier as E. The prefactor is assumed, and entropies and correlation are left out, so it may be off by a few powers of ten. It's for a defect that is already there.", "at_100_C": {"easiest direction": {"r²SCAN": -35.9, "PBEsol": -35.1, "RPBE": -30.3, "spread": 5.6}, "perfect crystal": {"r²SCAN": -34.8, "PBEsol": -34.2, "RPBE": -31.0, "spread": 3.8}}, "at_400_C": {"easiest direction": {"r²SCAN": -13.9, "PBEsol": -13.4, "RPBE": -10.8, "spread": 3.1}, "perfect crystal": {"r²SCAN": -13.3, "PBEsol": -13.0, "RPBE": -11.2, "spread": 2.1}}}}, "structures": {"of": "Mo in place of Rh, with one Rh vacancy, at the boundary, relaxed in r²SCAN", "cell_A": [[8.4246, 5.159, 0.0], [-8.4246, 5.159, 0.0], [0.0, 0.0, 29.5467]], "boundary_at_z_A": 14.77, "symbols": "Al Al Al Al Al Al Al Al Al Al Al Al Rh Rh Rh Rh Rh Rh Rh Rh Rh Rh Rh Rh Al Al Al Al Al Al Al Al Al Al Al Al Al Al Al Al Al Al Al Al Al Al Al Al Al Al Al Al Al Al Al Al Al Al Al Al Al Al Al Al Al Al Al Al Al Al Al Al Al Al Al Al Al Al Al Al Al Al Al Al Al Al Al Al Al Al Al Al Al Al Al Al Al Al Al Al Al Al Al Al Al Al Al Al Rh Rh Rh Rh Rh Rh Rh Rh Rh Rh Rh Rh Rh Rh Rh Rh Rh Rh Rh Rh Rh Rh Rh Rh Rh Rh Rh Rh Rh Rh Rh Rh Rh Rh Rh Rh Rh Rh Rh Rh Rh Rh Rh Rh Rh Rh Rh Rh Rh Rh Rh Rh Rh Rh Rh Rh Rh Rh Rh Rh Rh Rh Rh Rh Rh Rh Rh Rh Rh Rh Rh Rh Rh Rh Rh Rh Rh Rh Rh Rh Rh Rh Mo", "lowest_form_A": [[-2.11, 5.2, 0.0], [-4.21, 6.93, 1.34], [-4.21, 6.93, 28.21], [2.11, 0.04, 0.0], [0.0, 1.77, 1.34], [0.0, 1.77, 28.21], [2.11, 5.2, 0.0], [0.0, 6.93, 1.34], [0.0, 6.93, 28.21], [6.32, 5.2, 0.0], [4.21, 6.93, 1.34], [4.21, 6.93, 28.21], [-2.11, 7.79, 0.0], [-4.21, 9.49, 1.37], [-4.21, 9.49, 28.17], [2.11, 2.63, 0.0], [0.0, 4.33, 1.37], [0.0, 4.33, 28.17], [2.11, 7.79, 0.0], [0.0, 9.49, 1.37], [0.0, 9.49, 28.17], [6.32, 7.79, 0.0], [4.21, 9.49, 1.37], [4.21, 9.49, 28.17], [-2.1, 8.62, 2.48], [-4.21, 5.17, 3.73], [-2.1, 6.88, 4.95], [-4.21, 8.59, 6.18], [-2.1, 5.15, 7.38], [-4.22, 6.85, 8.61], [-2.11, 8.57, 9.84], [-4.21, 10.27, 11.05], [-2.1, 6.83, 12.23], [-4.22, 8.56, 13.43], [-2.09, 10.27, 14.74], [-4.21, 8.62, 16.09], [-2.1, 6.88, 17.3], [-4.2, 10.33, 18.49], [-2.1, 8.62, 19.7], [-4.21, 6.89, 20.94], [-2.1, 5.18, 22.16], [-4.21, 8.62, 23.37], [-2.1, 6.9, 24.6], [-4.21, 5.18, 25.82], [-2.1, 8.62, 27.06], [2.11, 3.46, 2.48], [0.0, 0.01, 3.73], [2.11, 1.72, 4.95], [0.0, 3.44, 6.18], [2.11, -0.01, 7.4], [0.01, 1.7, 8.61], [2.1, 3.41, 9.84], [0.01, 5.12, 11.05], [2.05, 1.65, 12.35], [0.01, 3.29, 13.45], [2.08, 5.14, 14.77], [0.01, 3.4, 16.1], [2.11, 1.72, 17.22], [0.01, 5.16, 18.5], [2.11, 3.46, 19.71], [0.01, 1.73, 20.94], [2.11, 0.02, 22.15], [0.0, 3.46, 23.37], [2.11, 1.74, 24.6], [0.0, 0.02, 25.82], [2.11, 3.46, 27.06], [2.11, 8.62, 2.48], [0.0, 5.17, 3.73], [2.11, 6.88, 4.95], [0.0, 8.6, 6.19], [2.11, 5.15, 7.39], [0.01, 6.86, 8.6], [2.12, 8.57, 9.84], [0.0, 10.32, 11.14], [2.11, 6.84, 12.3], [0.02, 8.59, 13.42], [2.13, 10.31, 14.75], [0.03, 8.59, 16.08], [2.1, 6.88, 17.24], [0.01, 10.34, 18.46], [2.11, 8.62, 19.71], [0.01, 6.89, 20.94], [2.11, 5.18, 22.16], [0.0, 8.62, 23.36], [2.11, 6.9, 24.6], [0.0, 5.18, 25.82], [2.11, 8.62, 27.06], [6.32, 8.62, 2.48], [4.22, 5.17, 3.73], [6.32, 6.88, 4.95], [4.22, 8.59, 6.18], [6.33, 5.14, 7.4], [4.23, 6.85, 8.61], [6.33, 8.57, 9.83], [4.22, 10.27, 11.05], [6.39, 6.81, 12.34], [4.22, 8.55, 13.42], [6.33, 10.23, 14.76], [4.21, 8.6, 16.11], [6.34, 6.88, 17.23], [4.22, 10.32, 18.5], [6.32, 8.61, 19.71], [4.22, 6.89, 20.94], [6.32, 5.18, 22.15], [4.22, 8.62, 23.37], [6.32, 6.9, 24.6], [4.22, 5.18, 25.82], [6.32, 8.62, 27.06], [-2.1, 6.05, 2.51], [-4.21, 7.74, 3.78], [-2.1, 9.46, 4.96], [-4.21, 6.01, 6.18], [-2.1, 7.72, 7.39], [-4.21, 9.44, 8.6], [-2.1, 5.99, 9.81], [-4.23, 7.69, 10.99], [-2.11, 9.42, 12.24], [-4.2, 5.99, 13.38], [-4.18, 6.03, 16.16], [-2.1, 9.47, 17.28], [-4.21, 7.75, 18.54], [-2.1, 6.03, 19.74], [-4.21, 9.48, 20.94], [-2.1, 7.76, 22.16], [-4.21, 6.03, 23.37], [-2.1, 9.48, 24.59], [-4.21, 7.76, 25.77], [-2.1, 6.06, 27.04], [2.11, 0.89, 2.51], [0.0, 2.58, 3.78], [2.11, 4.3, 4.96], [0.0, 0.85, 6.18], [2.11, 2.56, 7.39], [0.0, 4.29, 8.59], [2.09, 0.82, 9.83], [0.01, 2.55, 11.02], [2.11, 4.24, 12.27], [2.12, 2.56, 14.77], [0.02, 0.84, 16.07], [2.12, 4.29, 17.29], [0.01, 2.6, 18.54], [2.11, 0.87, 19.72], [0.0, 4.32, 20.95], [2.11, 2.6, 22.15], [0.0, 0.87, 23.36], [2.11, 4.32, 24.59], [0.0, 2.6, 25.77], [2.11, 0.9, 27.04], [2.11, 6.05, 2.51], [0.0, 7.75, 3.78], [2.11, 9.46, 4.96], [0.0, 6.01, 6.17], [2.11, 7.72, 7.39], [0.0, 9.44, 8.61], [2.11, 5.99, 9.82], [0.01, 7.72, 11.0], [2.11, 9.4, 12.26], [0.0, 5.99, 13.39], [2.15, 7.71, 14.76], [-0.0, 6.02, 16.16], [2.11, 9.45, 17.27], [0.01, 7.76, 18.54], [2.11, 6.03, 19.73], [0.0, 9.48, 20.94], [2.11, 7.76, 22.16], [0.0, 6.04, 23.37], [2.11, 9.48, 24.59], [0.0, 7.76, 25.77], [2.11, 6.06, 27.04], [6.32, 6.05, 2.51], [4.21, 7.74, 3.78], [6.32, 9.46, 4.96], [4.22, 6.01, 6.18], [6.32, 7.72, 7.39], [4.22, 9.44, 8.6], [6.34, 5.98, 9.83], [4.24, 7.69, 10.99], [6.34, 9.39, 12.26], [4.22, 6.0, 13.39], [6.28, 7.7, 14.78], [4.2, 6.04, 16.14], [6.32, 9.44, 17.3], [4.22, 7.75, 18.55], [6.33, 6.03, 19.72], [4.22, 9.48, 20.95], [6.32, 7.75, 22.16], [4.22, 6.03, 23.36], [6.32, 9.48, 24.59], [4.21, 7.76, 25.77], [6.32, 6.06, 27.04], [-2.09, 7.64, 14.76]], "top_of_the_easiest_route_A": [[-2.11, 5.2, 0.0], [-4.21, 6.93, 1.34], [-4.21, 6.93, 28.21], [2.11, 0.04, 0.0], [0.0, 1.77, 1.34], [0.0, 1.77, 28.21], [2.11, 5.2, 0.0], [0.0, 6.93, 1.34], [0.0, 6.93, 28.21], [6.32, 5.2, 0.0], [4.21, 6.93, 1.34], [4.21, 6.93, 28.21], [-2.11, 7.79, 0.0], [-4.21, 9.49, 1.37], [-4.21, 9.49, 28.17], [2.11, 2.63, 0.0], [0.0, 4.33, 1.37], [0.0, 4.33, 28.17], [2.11, 7.79, 0.0], [0.0, 9.49, 1.37], [0.0, 9.49, 28.17], [6.32, 7.79, 0.0], [4.21, 9.49, 1.37], [4.21, 9.49, 28.17], [-2.1, 8.62, 2.48], [-4.21, 5.17, 3.73], [-2.1, 6.88, 4.94], [-4.21, 8.6, 6.17], [-2.1, 5.15, 7.38], [-4.21, 6.86, 8.6], [-2.1, 8.58, 9.83], [-4.2, 10.28, 11.04], [-2.07, 6.86, 12.27], [-4.2, 8.57, 13.42], [-2.09, 10.31, 14.8], [-4.18, 8.64, 16.11], [-2.12, 6.86, 17.26], [-4.19, 10.33, 18.5], [-2.09, 8.61, 19.74], [-4.22, 6.89, 20.96], [-2.11, 5.17, 22.16], [-4.21, 8.62, 23.38], [-2.1, 6.89, 24.6], [-4.21, 5.18, 25.82], [-2.11, 8.62, 27.07], [2.11, 3.46, 2.48], [0.0, 0.01, 3.73], [2.11, 1.72, 4.94], [0.01, 3.44, 6.17], [2.11, -0.01, 7.39], [0.01, 1.7, 8.6], [2.12, 3.41, 9.83], [0.0, 5.12, 11.04], [2.13, 1.68, 12.31], [0.01, 3.36, 13.45], [2.12, 5.12, 14.78], [0.01, 3.26, 16.1], [2.23, 1.92, 17.34], [-0.01, 5.16, 18.52], [2.11, 3.48, 19.73], [0.01, 1.74, 20.96], [2.11, 0.02, 22.16], [0.0, 3.46, 23.38], [2.11, 1.74, 24.6], [0.0, 0.03, 25.82], [2.11, 3.47, 27.07], [2.11, 8.62, 2.48], [0.0, 5.17, 3.72], [2.11, 6.88, 4.94], [0.0, 8.6, 6.17], [2.11, 5.15, 7.38], [0.0, 6.86, 8.59], [2.11, 8.57, 9.8], [0.01, 10.3, 11.08], [2.11, 6.83, 12.27], [0.0, 8.54, 13.41], [2.21, 10.25, 14.56], [-0.09, 8.37, 16.06], [2.12, 7.0, 17.26], [-0.07, 10.33, 18.66], [2.12, 8.64, 19.64], [0.0, 6.88, 20.94], [2.11, 5.19, 22.16], [0.0, 8.61, 23.39], [2.11, 6.9, 24.6], [0.0, 5.18, 25.82], [2.11, 8.62, 27.07], [6.32, 8.62, 2.48], [4.22, 5.17, 3.72], [6.32, 6.88, 4.94], [4.22, 8.6, 6.17], [6.33, 5.15, 7.39], [4.22, 6.86, 8.59], [6.34, 8.57, 9.84], [4.22, 10.27, 11.02], [6.35, 6.84, 12.32], [4.2, 8.5, 13.41], [6.41, 10.27, 14.81], [4.11, 8.67, 16.11], [6.37, 6.86, 17.23], [4.15, 10.29, 18.47], [6.33, 8.61, 19.71], [4.21, 6.9, 20.95], [6.32, 5.17, 22.17], [4.21, 8.62, 23.37], [6.32, 6.9, 24.6], [4.21, 5.18, 25.82], [6.32, 8.62, 27.07], [-2.1, 6.05, 2.51], [-4.21, 7.74, 3.77], [-2.1, 9.46, 4.95], [-4.21, 6.01, 6.17], [-2.1, 7.73, 7.38], [-4.2, 9.45, 8.59], [-2.09, 5.99, 9.8], [-4.2, 7.72, 10.99], [-2.09, 9.43, 12.26], [-2.11, 7.73, 14.78], [-4.22, 6.07, 16.15], [-2.05, 9.47, 17.28], [-4.18, 7.76, 18.58], [-2.12, 6.01, 19.73], [-4.21, 9.48, 20.96], [-2.11, 7.75, 22.17], [-4.21, 6.03, 23.37], [-2.1, 9.48, 24.6], [-4.21, 7.76, 25.77], [-2.11, 6.06, 27.04], [2.11, 0.89, 2.51], [0.0, 2.58, 3.77], [2.11, 4.3, 4.95], [0.01, 0.85, 6.17], [2.11, 2.57, 7.38], [0.01, 4.28, 8.59], [2.11, 0.83, 9.81], [0.03, 2.53, 11.02], [2.11, 4.25, 12.26], [0.01, 0.8, 13.52], [2.14, 2.57, 14.82], [1.1, -0.0, 16.62], [2.12, 4.35, 17.3], [0.01, 2.58, 18.52], [2.1, 0.88, 19.73], [0.0, 4.32, 20.96], [2.11, 2.61, 22.18], [0.0, 0.87, 23.38], [2.11, 4.33, 24.6], [-0.0, 2.6, 25.77], [2.11, 0.9, 27.04], [2.11, 6.05, 2.51], [0.0, 7.74, 3.77], [2.11, 9.46, 4.95], [0.01, 6.01, 6.17], [2.11, 7.72, 7.38], [0.0, 9.44, 8.6], [2.11, 5.98, 9.8], [0.0, 7.71, 10.98], [2.09, 9.38, 12.2], [0.02, 5.98, 13.39], [2.07, 7.67, 14.76], [0.01, 5.94, 16.17], [0.01, 7.75, 18.54], [2.11, 6.05, 19.72], [0.02, 9.46, 20.98], [2.11, 7.75, 22.16], [-0.0, 6.04, 23.38], [2.11, 9.48, 24.59], [0.0, 7.76, 25.78], [2.11, 6.06, 27.04], [6.32, 6.05, 2.51], [4.22, 7.74, 3.77], [6.32, 9.46, 4.95], [4.22, 6.01, 6.17], [6.33, 7.73, 7.38], [4.22, 9.44, 8.59], [6.34, 6.0, 9.82], [4.22, 7.7, 10.98], [6.35, 9.39, 12.24], [4.21, 5.98, 13.4], [6.26, 7.7, 14.77], [4.23, 6.07, 16.16], [6.3, 9.43, 17.28], [4.24, 7.74, 18.55], [6.32, 6.03, 19.76], [4.2, 9.47, 20.94], [6.32, 7.76, 22.16], [4.22, 6.03, 23.38], [6.32, 9.48, 24.59], [4.21, 7.76, 25.77], [6.32, 6.06, 27.04], [-4.13, 5.95, 13.48]]}, "run_times": ["search for forms and paths on the learned potential PET-MAD (191 atoms): 1,524 s on 16 vCPUs (AMD EPYC).", "r²SCAN relaxations of forms, paths and saddles in the DFT code, 10 runs (191 atoms): 13 to 90 s each on one H100.", "force constants on the learned potential PET-MAD, from which DFT's optimiser starts, 8 runs (191 atoms): 68 to 271 s each on 8 vCPUs (AMD EPYC).", "search for forms and paths on the learned potential PET-MAD, 11 runs (127 to 191 atoms): 3 to 477 s each on 8 vCPUs (AMD EPYC, Intel Xeon).", "r²SCAN single point, with a search for lower electronic states, in the DFT code, 19 runs (127 to 432 atoms): 30 to 142 s each on one H100.", "r²SCAN single point, with a search for lower electronic states, in the DFT code, 3 runs (128 to 192 atoms): 207 to 1,425 s each on 16 vCPUs (AMD EPYC, Intel Xeon 6975P-C).", "PBEsol stresses of the perfect crystal, for its lattice, in the DFT code (2 atoms): 10 s on 16 vCPUs (AMD EPYC).", "PBEsol single point, with a search for lower electronic states, in the DFT code, 7 runs (127 to 191 atoms): 18 to 36 s each on one H100.", "RPBE stresses of the perfect crystal, for its lattice, in the DFT code (2 atoms): 8 s on 16 vCPUs (AMD EPYC).", "RPBE single point, with a search for lower electronic states, in the DFT code, 7 runs (127 to 191 atoms): 19 to 36 s each on one H100.", "PBEsol single point, with a search for lower electronic states, in the DFT code, 2 runs (128 to 192 atoms): 87 to 437 s each on 16 vCPUs (AMD EPYC).", "RPBE single point, with a search for lower electronic states, in the DFT code, 2 runs (128 to 192 atoms): 80 to 378 s each on 16 vCPUs (AMD EPYC).", "r²SCAN relaxations of forms, paths and saddles in the DFT code, 5 runs (127 atoms): 226 to 1,039 s each on 8 vCPUs (AMD EPYC 9755).", "r²SCAN relaxation (127 atoms): 169 s on 8 vCPUs (AMD EPYC 9755).", "r²SCAN relaxation (431 atoms): 15 s on one H100."]}